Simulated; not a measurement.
{"material": "amorphous Si₀.₇Ga₀.₃O₁.₁₃N₀.₄₈ on 4H-SiC", "family": "amorphous insulators on GaN and silicon carbide", "design": {"channel": "4H-SiC", "host": "Si", "guest": "Ga", "share": 0.3, "nitrogen": 0.3}, "what": "band alignment of amorphous Si₀.₇Ga₀.₃O₁.₁₃N₀.₄₈ on 4H-SiC(0001)", "method": "The line-up is the mean of 10 stacks in r²SCAN, and the insulator's edges are the median of 6 vibrating cells in dielectric-dependent PBE0. All were quenched with the learned potential PET-MAD. The channel's edges are HSE06's, with spin–orbit coupling. The code is our DFT code, but for the channel's lattice and spin–orbit shift and the permittivity, which are VASP's. The interfaces are abrupt, with no interlayer. A stack has a gap if r²SCAN gives it over 0.3 eV at its one k-point. The others are averaged in, and the barriers are unsound if they are the majority. The optical permittivity is from r²SCAN in VASP.", "check_against_measurements": {"summary": "Barriers for holes were compared with 18 photoemission values from three groups, mostly of simple oxides on GaN. A change of insulator within one group's values was 0.63 eV off, against 1.03 eV for predicting no change, but among the metal oxides alone it was hardly better than predicting no change. Barriers for electrons failed the same check (1.6 eV off, no better than no change), and oxynitrides, the interface's own dipole and the other properties are unchecked.", "properties": {"barrier for holes": {"bar": "missed, with an error in a change of 0.63 eV, where 0.5 was allowed and predicting no change gives 1.03", "least_change_taken_as_resolved": "0.65 eV"}}, "failed": {"barrier for electrons": "an error in a change of 1.63 eV, against a bar of 0.50 and 1.60 for predicting no change"}}, "known_limit": "Against 12 measured cases on GaN and SiC, ten of this method's conduction edges were within about 0.8 eV, as often high as low. MgO's was about 3 eV too low, and that of an oxide of Al and Ti 1.5 eV too high. So a change in the barrier for electrons between insulators was no better than predicting none.", "caveats": ["By our own rule, a cell is partly crystallised if its cations' strongest Bragg peak is over half a perfect crystal's. Glassy ones have 0.15 to 0.4 of it, and some lie between.", "The hybrid's gaps of these glasses can miss those of real films by about 2 eV either way. Silica's is 9.9 eV against a measured 8.9 (Afanas'ev and Stesmans, 2000), and MgO's barriers on GaN are 2.3 eV for holes and 0.1 for electrons, against a measured 1.2 and 2.8 (Supardan and colleagues, 2019)."], "against_photoemission": "This very pair wasn't compared. In the check's SiO₂ on 4H-SiC, the insulator's conduction edge over the channel's valence edge is 0.13 eV above one group's measured value, and the barrier for holes is 0.88 eV above one group's measured value. Nitrogen moves the valence edge, and this design may miss by another amount.", "percent_of_stacks_with_a_gap": 90.0, "channel_gap_ev": 3.137, "values": {"electron_barrier_ev": 1.204, "hole_barrier_ev": 1.649, "insulator_gap_ev": 5.99, "density_g_cm3": 2.935, "optical_permittivity": 2.753}, "standard_errors_of_sampling": {"electron_barrier_ev": 0.164, "hole_barrier_ev": 0.129, "insulator_gap_ev": 0.127, "density_g_cm3": 0.034, "optical_permittivity": 0.031}, "partly_crystallised_but_counted_with_the_rest": {"stacks": "0 of 10", "cells_of_the_glass": "0 of 6"}, "definitions": "The barrier for holes is the channel's valence edge less the insulator's, and that for electrons is the insulator's conduction edge less the channel's. By our own rule, the glass's valence edge passes over one filled level for every 20 anions, which in oxides usually puts it 0.2 to 0.7 eV under the highest, and with nitrogen can put it further. Its conduction edge passes over up to as many empty levels that are spread over fewer than ten atoms.", "run_times": ["r²SCAN and HSE06 on the channel's crystal in our DFT code (8 atoms): 8 s on 16 vCPUs (Intel Xeon).", "melt, quench and vibrations of the glass with PET-MAD, 6 runs (123 atoms): 2,145 to 3,449 s each on 4 vCPUs (AMD EPYC).", "r²SCAN relaxation of the glass in our DFT code, 6 runs (123 atoms): 153 to 529 s each on 16 vCPUs (AMD EPYC, Intel Xeon).", "levels of the glass in our DFT code, once with HSE06 and twice with dielectric-dependent PBE0, 6 runs (123 atoms): 252 to 461 s each on 16 vCPUs (AMD EPYC, Intel Xeon).", "melt and quench of the insulator on the channel with PET-MAD, 10 runs (301 atoms): 1,266 to 3,832 s each on 16 vCPUs (AMD EPYC, Intel Xeon).", "r²SCAN relaxation of the stack in our DFT code, 10 runs (397 atoms): 159 to 298 s each on 16 vCPUs (AMD EPYC, Intel Xeon)."]}